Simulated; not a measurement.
{"formula": "Cr5B2P", "space_group": "I4/mcm", "property": "pair of antisites", "of": {"defect": "B and Cr on each other's sites", "charge": 0}, "method": {"name": "r²SCAN supercell, relaxed in a fixed cell", "program": "dft", "known_error": "It wasn't checked against measurement; in our tests larger cells changed it by up to 0.52 eV, and may change it by more where the two atoms aren't neighbours or leave their sites."}, "notes": ["An element's sites are numbered in the order in which the structure lists them.", "The remaining notes are on the crystal's structure and ground state.", "r²SCAN puts the magnetic metals Cr, Fe and Co too low in energy beside many of their compounds, so one that has been made can seem unstable, most of all where that element is among its competing phases.", "r²SCAN can give a metal moments that are too large, or that the real one lacks, and can choose the wrong order."], "caution": "The crystal's structure or ground state is in some doubt; see the notes after the results.", "structure": {"cell": {"a": 5.594, "c": 10.284}, "sites": [["Cr", "4c", 0, 0, 0], ["Cr", "16l", 0.171, 0.671, 0.138], ["B", "8h", 0.3835, 0.8835, 0], ["P", "4a", 0, 0, 0.25]], "relaxed_in": "r²SCAN", "starting_structure": "a calculated one from the Materials Project"}, "values": {"energy_to_exchange_two_nearby_atoms_eV": null}, "ground_state": {"method": "r²SCAN", "program": "dft", "energy_above_hull_meV_per_atom": 11, "magnetic_order": "ferrimagnetic", "kind_of_order_is_decided_in_this_method": false}, "notes_on_the_results": {"notes": ["Its energy isn't settled. It changes the moments of atoms over 5.1 Å away by up to 0.4 μB, so the supercell has left the crystal's magnetic state. In a supercell of 80 atoms that repeats every 10.2 Å, the calculation gave 4.91 eV for the exchange of B–Cr1 (2.24 Å). The cell's net moment changed by −5.27 μB. A lone swap's energy in this crystal may be very different, so nothing here counts as a value. A learned potential (PET-OMat) gave DFT its first guess. B–Cr2 (2.20 Å) and B–Cr2 (2.17 Å) don't count, since on relaxing one of the two atoms goes back to its own site. But the exchange of B–Cr2 (2.20 Å) then leaves another defect, with an atom of B 2.6 Å from the nearest B site. That takes only about 3.9 eV, on the relaxation's k-points and with no further check, so the crystal may disorder more easily than its swap suggests.", "The remaining notes are on the crystal's structure and ground state.", "The magnetic order is undecided, since the lowest states are too close to rank with confidence."]}, "run_times": {"this_property": ["The learned potential PET-OMat, relaxations of a supercell with an antisite pair, 2 runs (80 atoms): 55 s (3 defect positions) and 64 s (4 defect positions) on 16 vCPUs (AMD EPYC).", "r²SCAN relaxation in a fixed cell, 10 runs (80 atoms, 3×3×3 k-mesh, spin-polarised): from 3.1 min (5 steps) to 24 min (19 steps) on 16 vCPUs (AMD EPYC), summing to 2.4 h.", "r²SCAN single point, 15 runs (spin-polarised): from 2.3 min (16 atoms, 960 k-points) to 19 min (80 atoms, 192 k-points) on 16 vCPUs (AMD EPYC), summing to 91 min.", "r²SCAN single point (16 atoms, 135 k-points, spin-polarised): 17 s on 4 vCPUs (AMD EPYC).", "Together these used 63 vCPU-hours.", "Its runs, timed or not, include those on the perfect crystal."]}}